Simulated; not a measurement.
{"formula": "C11H12O6", "space_group": "P-1", "property": "refractive index and optical absorption", "method": {"name": "r²SCAN+rVV10 by independent particles, moved to HSE06's gap, without excitons, local fields, phonons or spin–orbit coupling", "program": "dft", "known_error": "In our tests on three crystals of molecules or rare-gas atoms the refractive index was 6 to 9% too high, partly because their relaxed cells are denser than the measured ones."}, "notes": ["Local fields, which are strong in a molecule or a molecular ion, would lower the index most along its bonds, and can halve the birefringence, though they hardly changed a carbonate's.", "The onsets rest on HSE06's gap, which is too narrow in such crystals, and leave out excitons, which lower a real edge and so take back much of that error, or reverse it. In our two tests, that gap lay 0.3 and 0.4 eV above the measured edge of absorption.", "Coordinates of k are in the reciprocal axes of the conventional cell.", "The remaining notes are on the crystal's structure and ground state.", "In a crystal of molecules, the gap in r²SCAN+rVV10 was typically 35 to 45% narrower than by G₀W₀ in our tests."], "caution": "The crystal's structure or ground state is in some doubt; see the notes after the results.", "values": {"refractive_index_at_long_wavelengths": 1.73, "electronic_permittivity": 3.0, "refractive_index_at_589_nm": 1.78, "refractive_index_at_589_nm_by_polarisation": {"at 21° from b": 1.55, "at 29° from a": 1.81, "at 27° from c": 1.96}, "birefringence_at_long_wavelengths": 0.338, "birefringence_at_589_nm": 0.406, "abbe_number": 19, "onset_of_direct_absorption_at_1_per_μm_eV": 4.08, "onset_above_band_gap_eV": 0.05, "onset_of_direct_absorption_at_10_per_μm_eV": 4.1, "direct_absorption_at_589_nm_per_μm": 0, "efficiency_of_an_ideal_solar_cell_0.5_μm_thick_by_direct_absorption_percent": 0.0}, "structure": {"cell": {"a": 7.054, "b": 7.66, "c": 10.147, "alpha": 104.91, "beta": 107.08, "gamma": 87.29}, "sites": [["C", "2i", -0.0127, 0.2025, 0.4212], ["C", "2i", 0.0568, 0.7022, 0.4547], ["C", "2i", 0.0494, 0.4101, 0.8162], ["C", "2i", 0.0909, 0.3307, 0.68], ["C", "2i", 0.0913, 0.028, 0.1763], ["C", "2i", 0.1778, 0.1431, 0.4279], ["C", "2i", 0.2855, 0.273, 0.6813], ["C", "2i", 0.3848, 0.6776, 0.5975], ["C", "2i", 0.3273, 0.1815, 0.5578], ["C", "2i", 0.4588, 0.3136, 0.8141], ["C", "2i", 0.4715, 0.1811, 0.9015], ["H", "2i", -0.0394, 0.9492, 0.1662], ["H", "2i", 0.1216, 0.4526, 0.0867], ["H", "2i", 0.1283, 0.83, 0.6787], ["H", "2i", 0.0484, 0.1604, 0.1574], ["H", "2i", 0.167, -0.0442, 0.1001], ["H", "2i", 0.3348, 0.6156, 0.6676], ["H", "2i", 0.412, 0.8223, 0.6445], ["H", "2i", 0.4033, 0.8728, 0.9223], ["H", "2i", 0.4041, 0.6977, 0.2172], ["H", "2i", 0.5202, 0.6155, 0.5807], ["H", "2i", 0.4599, 0.45, 0.881], ["H", "2i", 0.4773, 0.1415, 0.5609], ["O", "2i", 0.1092, 0.4905, 0.1863], ["O", "2i", 0.157, 0.3835, 0.93], ["O", "2i", 0.2409, 0.6437, 0.4597], ["O", "2i", 0.2324, 0.0489, 0.3136], ["O", "2i", 0.3853, 0.0322, 0.8518], ["O", "2i", 0.4089, 0.7686, 0.968]], "relaxed_in": "r²SCAN+rVV10", "starting_structure": "a measured one from the Crystallography Open Database"}, "ground_state": {"method": "r²SCAN+rVV10", "program": "dft", "energy_above_hull_meV_per_atom": 210, "magnetic_order": "none"}, "notes_on_the_results": {"notes": ["Every transition is moved up by 0.77 eV, which makes the least direct gap 4.08 eV, as in HSE06. The band gap in HSE06 is 4.03 eV, and without phonons nothing is absorbed between the two.", "The transition across r²SCAN+rVV10's least direct gap, at the zone-boundary point k = (0, 0.5, −0.5), is allowed: its Kane energy 2|p|²/m is 1.14 eV, as a mean over polarisations.", "Some polarisation reaches 1 per μm at 4.08 eV, and at 4.32 eV all of them do, a spread of 0.24 eV. The first polarisation lies nearly perpendicular to the ab plane and the last at 10° from b, 90° apart.", "Up to 11 eV, the mean ε₂, smoothed by 0.1 eV, has 5 peaks, of which the lowest in energy and the most prominent are 2.7 at 4.4 eV, 2.1 at 5.6 eV, 1.4 at 7.6 eV and 1.3 at 8.1 eV.", "The remaining notes are on the crystal's structure and ground state.", "The crystal's relaxation moved far from the starting structure.", "Its volume ends 8% smaller than in the measured structure from which it began. The calculation leaves out thermal and zero-point expansion."]}, "run_times": {"this_property": ["HSE06 single point with band energies (58 atoms, 12 k-points, bands at 6 k-points): 23 s on 16 vCPUs (AMD EPYC).", "r²SCAN+rVV10 single point with independent-particle optics (58 atoms, 45 k-points, 222 bands, k·p interpolation between the k-points): 44 s on 16 vCPUs (AMD EPYC).", "r²SCAN+rVV10 single point with independent-particle optics (58 atoms, 45 k-points, 1 k-point for the optics, 79 empty bands): 30 s on 16 vCPUs (AMD EPYC).", "Together these used 26 vCPU-minutes."]}}